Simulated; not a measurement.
{"formula": "Sb3O4F", "space_group": "P2/c", "property": "orbital make-up of the electronic states", "method": {"name": "r²SCAN, with Löwdin's projections of the states", "program": "our DFT code", "known_error": "In our tests on 61 crystals, our DFT code and VASP agreed within 0.05 eV on a centre and 1 point on a share nine times in ten, but another choice of orbitals often changes a share by 10 to 60% of itself, and typically moves a centre by 0.1 eV, or by 0.3 for an early metal's d and 0.7 for a metal's p."}, "notes": ["Our DFT code projects the states on free atoms' orbitals, made orthogonal by Löwdin's method, and our own script averages over energy, so counts and shares are approximate.", "A shell's centre is the mean energy of the middle 80% of its filled states, over all its element's atoms, and its marks are the means around their 10% and 90% points. Its count includes its share of the bonds, so a formally empty shell has one too.", "What a shell has below the lowest energy that is counted, as in the 2s bands of N, O and F, is left out, so its count can be short.", "Energies are from the valence-band top, and states are counted down to −12 eV, or −17 for Sb 5s. A shell may have gaps between its marks, so its centre is a mean and needn't be a level. Weight in a distant band can pull a mark far out, and the centre too.", "The shares of the highest filled and the lowest empty state are means over any states that are degenerate with them. Those within 0.3 eV can differ, since a flatter band nearby can outweigh that state.", "The rest of the states lies in shells that aren't named, such as most elements' outer s, or in no orbital, as between the atoms.", "These states are calculated without spin–orbit coupling, which would split Sb 5p.", "The remaining notes are on the crystal's structure and ground state.", "The gap in r²SCAN is typically 20 to 30% too narrow, by our tests."], "caution": "The crystal's structure or ground state is in some doubt; see the notes after the results.", "values": {"filled_shells": {"Sb 5s": {"electrons_per_atom": 1.5, "centre_eV": -6.18, "lower_mark_eV": -9.8, "upper_mark_eV": -0.8}, "Sb 5p": {"electrons_per_atom": 1.5, "centre_eV": -3.83, "lower_mark_eV": -6.0, "upper_mark_eV": -0.9}, "O 2p": {"electrons_per_atom": 5.0, "centre_eV": -3.42, "lower_mark_eV": -7.3, "upper_mark_eV": -1.3}, "F 2p": {"electrons_per_atom": 5.6, "centre_eV": -3.93, "lower_mark_eV": -5.7, "upper_mark_eV": -2.2}}, "shares_within_0.3_eV_of_the_valence_band_top_percent": {"O 2p": 55, "Sb 5s": 25, "Sb 5p": 16, "F 2p": 2, "the rest": 3}, "shares_within_0.3_eV_of_the_conduction_band_bottom_percent": {"Sb 5p": 68, "O 2p": 13, "Sb 5s": 2, "F 2p": 1, "the rest": 16}, "shares_of_the_highest_filled_state_percent": {"O 2p": 60, "Sb 5s": 25, "Sb 5p": 13, "the rest": 2}, "shares_of_the_lowest_empty_state_percent": {"Sb 5p": 73, "O 2p": 8, "F 2p": 1, "Sb 5s": 1, "the rest": 16}}, "structure": {"cell": {"a": 9.475, "b": 5.047, "c": 5.517, "beta": 89.67}, "sites": [["Sb", "2e", 0, 0.1892, 0.25], ["Sb", "4g", 0.3145, 0.2779, 0.6532], ["O", "4g", 0.1177, 0.095, 0.5862], ["O", "4g", 0.2397, 0.4344, 0.9533], ["F", "2f", 0.5, 0.4359, 0.25]], "relaxed_in": "r²SCAN", "starting_structure": "a calculated one from the Materials Project"}, "ground_state": {"method": "r²SCAN", "program": "our DFT code", "energy_above_hull_meV_per_atom": 15, "magnetic_order": "none"}, "notes_on_the_results": {"notes": ["The remaining notes are on the crystal's structure and ground state.", "Learned potentials relaxed some other structures of this formula and put them higher, and DFT didn't calculate them, so one may still be lower."]}, "run_times": {"this_property": ["Our DFT code, r²SCAN single point with density of states (16 atoms, 75 k-points, 660-point k-mesh for the density of states): 31 s on 16 vCPUs (AMD EPYC)."]}}